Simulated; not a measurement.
{"formula": "Zn2WO4", "space_group": "C2/c", "property": "lattice thermal conductivity", "of": {"temperature_K": 300}, "method": {"name": "the phonons' Boltzmann equation with three-phonon, four-phonon and isotope scattering, and wave-like tunnelling between branches, on forces from r²SCAN+U", "program": "The DFT code, phono3py 4.13 and FourPhonon 1.3, with our own scripts for the force constants", "known_error": "In our test of r²SCAN near 300 K on 7 crystals with such strongly damped phonons, it was typically a factor of 1.4 from the measured value, and mostly too low."}, "notes": ["The crystal is taken as perfectly ordered, and any mixing of its elements on one kind of site, as in a solid solution, would usually lower the conductivity, and greatly if their masses differ widely.", "The conductivity is a mean over directions, for the perfect lattice as it is at 0 K, whether or not that survives to this temperature.", "The force constants were fitted to the forces in 100 randomly displaced supercells, with Born charges found by perturbation theory with r²SCAN+U.", "The strongest bonds set the cubic forces' share, which says little of a loosely held atom.", "The carriers' medians are weighted by the heat that each mode carries, and that of the free path needn't be the product of the other two. These medians follow whichever modes still carry the heat, so more scattering can raise them.", "The carriers' speed along a direction is only its part that way, and the figures that name no direction are of the mean.", "Branches are counted from the lowest at each wavevector.", "The phonons' mesh has 450 wavevectors, and a listed mode's share of the heat is that of all its equivalent wavevectors together. The modes nearest Γ also stand for the longer waves that the mesh misses, so their shares, and those of the lowest frequencies, depend on the mesh. The four-phonon rates are sampled at random, so the lifetime and share of a mode that is scattered mostly that way can be far off.", "Tunnelling between branches is in the conductivity, and is left out of the shares of the heat and of the medians.", "Wavevectors q are in the reciprocal axes of the conventional cell. After ≡ comes the shortest equivalent one.", "The values leave out spin–orbit coupling.", "The remaining notes are on the crystal's structure and ground state.", "In our tests on oxides, the gap in r²SCAN with a U missed measured ones by 0.5 eV on average, and was about as often too wide as too narrow."], "caution": "Some of these results are doubtful; see the notes after them.", "values": {"conductivity_W_per_m_K": 1.6, "conductivity_by_axis_W_per_m_K": {"a": 1.7, "b": 0.94, "c": 2.2}, "principal_conductivities_W_per_m_K": [0.94, 1.7, 2.3], "isotopically_pure_conductivity_W_per_m_K": 1.6, "conductivity_in_100_nm_grains_W_per_m_K": 1.4, "conductivity_by_axis_within_one_100_nm_grain_W_per_m_K": {"a": 1.4, "b": 0.82, "c": 1.9}, "frequency_below_which_heat_is_carried_in_100_nm_grains_cm-1": {"50%": 56, "90%": 446}, "percent_of_heat_by_the_lowest_three_branches_in_100_nm_grains": 56, "lattice_thermal_diffusivity_mm2_per_s": 0.67, "isochoric_heat_capacity_MJ_per_m3_K": 2.44, "heat_carriers": {"median_free_path_nm": 13, "median_speed_km_per_s": 2.5, "median_lifetime_ps": 4.4, "percent_of_heat_capacity_that_carries_half_the_heat": 0.62}, "heat_carriers_along_the_best_direction": {"median_speed_km_per_s": 2.4, "median_lifetime_ps": 4.4, "percent_of_heat_capacity_that_carries_half_the_heat": 0.44}, "heat_carriers_along_the_worst_direction": {"median_speed_km_per_s": 1.7, "median_lifetime_ps": 4.4, "percent_of_heat_capacity_that_carries_half_the_heat": 0.27}, "frequency_below_which_heat_is_carried_cm-1": {"50%": 49, "90%": 331}, "percent_of_heat_by_frequency_cm-1": {"0 to 100": 71, "100 to 200": 7, "200 to 300": 9, "300 to 400": 4, "400 to 500": 2, "500 to 600": 0, "600 to 700": 3, "over 700": 4}, "percent_of_heat_by_branch": {"1": 15, "2": 30, "3": 19, "4": 2, "5": 1, "6": 0, "7 to 42": 32}, "modes_that_carry_the_most_heat": [{"branch": 3, "at": "q = (0, 0, 1/9)", "equivalent_wavevectors": 2, "frequency_cm-1": 49, "speed_km_per_s": 5.5, "lifetime_ps": 12, "percent_of_heat": 5.6}, {"branch": 2, "at": "q = (1/5, 0, −1/9)", "equivalent_wavevectors": 2, "frequency_cm-1": 25, "speed_km_per_s": 2.5, "lifetime_ps": 35, "percent_of_heat": 3.6}, {"branch": 2, "at": "q = (0, 0, 1/9)", "equivalent_wavevectors": 2, "frequency_cm-1": 25, "speed_km_per_s": 2.9, "lifetime_ps": 27, "percent_of_heat": 3.4}, {"branch": 2, "at": "q = (1/5, 1/5, −1/9)", "equivalent_wavevectors": 4, "frequency_cm-1": 29, "speed_km_per_s": 2.5, "lifetime_ps": 21, "percent_of_heat": 3.4}, {"branch": 3, "at": "q = (0, 1/5, 1/9)", "equivalent_wavevectors": 4, "frequency_cm-1": 56, "speed_km_per_s": 5.1, "lifetime_ps": 4.4, "percent_of_heat": 2.7}, {"branch": 3, "at": "q = (1/5, 1/5, 0)", "equivalent_wavevectors": 4, "frequency_cm-1": 54, "speed_km_per_s": 4.8, "lifetime_ps": 4.4, "percent_of_heat": 2.6}, {"branch": 3, "at": "q = (1/5, 0, 0)", "equivalent_wavevectors": 2, "frequency_cm-1": 49, "speed_km_per_s": 5.3, "lifetime_ps": 5.6, "percent_of_heat": 2.5}, {"branch": 2, "at": "q = (0, 1/5, 0)", "equivalent_wavevectors": 2, "frequency_cm-1": 17, "speed_km_per_s": 2.7, "lifetime_ps": 30, "percent_of_heat": 2.2}], "heat_capacity_weighted_anharmonic_linewidth_percent_of_frequency": 7.4, "cubic_forces_at_classical_thermal_displacements_percent_of_harmonic": 15, "four_phonon_percent_of_heat_carrying_phonons_scattering": 24, "tunnelling_percent_of_conductivity": 22}, "structure": {"cell": {"a": 7.931, "b": 10.896, "c": 4.792, "beta": 115.26}, "sites": [["Zn", "8f", 0.1431, 0.1197, 0.4663], ["W", "4e", 0, 0.6028, 0.25], ["O", "8f", 0.1516, 0.4501, 0.1587], ["O", "8f", 0.1515, 0.2948, 0.6766]], "relaxed_in": "r²SCAN+U (U = 3 eV on W)", "starting_structure": "a calculated one from the Open Quantum Materials Database"}, "ground_state": {"method": "r²SCAN+U", "program": "dft", "energy_above_hull_meV_per_atom": 133, "magnetic_order": "none"}, "notes_on_the_results": {"notes": ["The direction of the lowest principal value lies along b.", "The conductivity would be 34% higher without four-phonon scattering, and unchanged in the relaxation-time approximation.", "Our own correction for the longest sound waves, which phono3py's mesh samples poorly, gives 14% of the conductivity.", "The grains' walls are taken to scatter every phonon. The conductivity in grains includes 0.36 W/(m K) of tunnelling, which was calculated again with the walls' scattering added to the modes' widths. The values by axis within one grain include tunnelling.", "Tunnelling isn't calculated again for the mean values without four-phonon scattering and with one isotope of each element, but is held at 0.36 W/(m K).", "By the fitted force constants, the lowest optical mode at Γ is 71 cm⁻¹, moving the atoms mostly along b, with 94% of its kinetic energy on Zn; and the lowest mode of the waves that double the cell, at the zone-boundary point q = (1, 0, 0) ≡ (0, 1, 0), is 41 cm⁻¹, with 82% of its kinetic energy on Zn and 13% on W. A mode can be low because its atoms are heavy, so these shares needn't show which atom is held most loosely.", "At 300 K its phonons are strongly damped. Heat then also shifts their frequencies, which is left out, and can change the value by a third or more.", "A separate calculation of its harmonic spectrum, by frozen waves, found no imaginary mode at its own wavevectors.", "The remaining notes are on the crystal's structure and ground state.", "The lowest calculated mixture of competing phases rests on the fitted energy of W, with which that metal's compounds are usually off by 0.1 eV for each of its atoms, and seldom by over 0.3. Alloys and other metal-rich compounds of W are left out in r²SCAN+U, and one of them might lower the mixture."]}, "run_times": {"this_property": ["Drawing of randomly displaced supercells: 3 s on 4 vCPUs (AMD EPYC).", "r²SCAN+U single point, 59 runs: from 19 s (42 atoms, 12 k-points) to 2.4 min (70 atoms, 12 k-points) on 4 vCPUs, summing to 52 min.", "r²SCAN+U single point, 45 runs: from 7 s (42 atoms, 12 k-points) to 41 s (70 atoms, 12 k-points) on 16 vCPUs, summing to 13 min.", "r²SCAN+U DFPT permittivity and Born charges with their ground state (14 atoms, 80 k-points, 640-point k-mesh for the field's response in a reduced basis): 5.5 min on 16 vCPUs (AMD EPYC).", "phono3py and FourPhonon, phonon Boltzmann transport with three-phonon scattering and randomly sampled four-phonon processes, after a fit of force constants to given forces (14 atoms, 450 three-phonon q-points): 5.3 min on 16 vCPUs (AMD EPYC).", "Together these used 9.8 vCPU-hours."]}}